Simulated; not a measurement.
{"material": "amorphous B₀.₉Si₀.₁O₁.₅₅ on 4H-SiC", "family": "amorphous insulators on GaN and silicon carbide", "design": {"channel": "4H-SiC", "host": "B", "guest": "Si", "share": 0.1, "nitrogen": 0}, "what": "one periodic stack of amorphous B₀.₉Si₀.₁O₁.₅₅ and 4H-SiC(0001), with two interfaces", "formula": "B42C120H24O85Si125", "method": "Quenched from the melt with the learned potential PET-MAD, and partly relaxed in r²SCAN with the channel's inner planes held. The barriers use this stack's line-up, HSE06 edges for the channel, and dielectric-dependent PBE0 edges for the vibrating glass. The channel is two mirrored halves, whose backs are capped with hydrogen and face each other across a gap.", "check_against_measurements": {"summary": "Barriers for holes were compared with 18 photoemission values from three groups, mostly of simple oxides on GaN. A change of insulator within one group's values was 0.63 eV off, against 1.03 eV for predicting no change, but among the metal oxides alone it was hardly better than predicting no change. Barriers for electrons failed the same check (1.6 eV off, no better than no change), and oxynitrides, the interface's own dipole and the other properties are unchecked.", "properties": {"barrier for holes": {"bar": "missed, with an error in a change of 0.63 eV, where 0.5 was allowed and predicting no change gives 1.03", "least_change_taken_as_resolved": "0.65 eV"}}, "failed": {"barrier for electrons": "an error in a change of 1.63 eV, against a bar of 0.50 and 1.60 for predicting no change"}}, "known_limit": "Against 12 measured cases on GaN and SiC, ten of this method's conduction edges were within about 0.8 eV, as often high as low. MgO's was about 3 eV too low, and that of an oxide of Al and Ti 1.5 eV too high. So a change in the barrier for electrons between insulators was no better than predicting none.", "caveats": ["By our own rule, a cell is partly crystallised if its cations' strongest Bragg peak is over half a perfect crystal's. Glassy ones have 0.15 to 0.4 of it, and some lie between.", "The hybrid's gaps of these glasses can miss those of real films by about 2 eV either way. Silica's is 9.9 eV against a measured 8.9 (Afanas'ev and Stesmans, 2000), and MgO's barriers on GaN are 2.3 eV for holes and 0.1 for electrons, against a measured 1.2 and 2.8 (Supardan and colleagues, 2019)."], "quench_ps": 13.8, "partly_crystallised": false, "strongest_bragg_peak_of_the_cations": 0.153, "barriers_ev": {"electrons": 2.099, "holes": 5.415}, "r2scan_gap_at_one_k_point_ev": 1.732, "largest_force_left_ev_angstrom": 0.073, "structure_from_learned_potential": {"lattice_angstrom": [[9.228, 5.328, 0.0], [-9.228, 5.328, 0.0], [0.0, 0.0, 46.883]], "sites_fractional": [["Si", 0.9995, 0.5037, 0.5838], ["Si", 0.1623, 0.8318, 0.5852], ["Si", 0.0001, 0.0047, 0.5838], ["Si", 0.1722, 0.3414, 0.5837], ["Si", 0.3333, 0.673, 0.5846], ["Si", 0.331, 0.1656, 0.5851], ["Si", 0.4946, 0.4994, 0.584], ["Si", 0.6735, 0.843, 0.5862], ["Si", 0.5057, 0.0086, 0.5846], ["Si", 0.6656, 0.3317, 0.5827], ["Si", 0.833, 0.6678, 0.5841], ["Si", 0.8358, 0.1696, 0.5828], ["C", 0.1664, 0.6694, 0.5705], ["C", 0.3324, 0.9993, 0.5723], ["C", 0.1682, 0.1707, 0.5712], ["C", 0.3346, 0.5073, 0.57], ["C", 0.5039, 0.839, 0.5727], ["C", 0.4978, 0.3331, 0.5711], ["C", 0.6652, 0.6695, 0.5732], ["C", 0.8348, 0.0029, 0.5697], ["C", 0.6697, 0.169, 0.5694], ["C", 0.8315, 0.5007, 0.5704], ["C", 0.9995, 0.8367, 0.5709], ["C", 0.0029, 0.3379, 0.5716], ["Si", 0.1667, 0.6672, 0.5307], ["Si", 0.3328, 0.9995, 0.5313], ["Si", 0.167, 0.1672, 0.5309], ["Si", 0.3334, 0.5015, 0.5304], ["Si", 0.5011, 0.8345, 0.5315], ["Si", 0.4991, 0.3329, 0.5308], ["Si", 0.6664, 0.6675, 0.5315], ["Si", 0.8331, 1.0, 0.5303], ["Si", 0.6671, 0.1666, 0.5301], ["Si", 0.833, 0.5001, 0.5305], ["Si", 0.0001, 0.834, 0.5308], ["Si", 0.0006, 0.3343, 0.5308], ["C", 0.1667, 0.5, 0.5175], ["C", 0.3333, 0.8333, 0.5175], ["C", 0.1667, 1.0, 0.5175], ["C", 0.3333, 0.3333, 0.5175], ["C", 0.5, 0.6667, 0.5175], ["C", 0.5, 0.1667, 0.5175], ["C", 0.6667, 0.5, 0.5175], ["C", 0.8333, 0.8333, 0.5175], ["C", 0.6667, 1.0, 0.5175], ["C", 0.8333, 0.3333, 0.5175], ["C", 0.0, 0.6667, 0.5175], ["C", 0.0, 0.1667, 0.5175], ["Si", 0.1667, 0.5, 0.4771], ["Si", 0.3333, 0.8333, 0.4771], ["Si", 0.1667, 1.0, 0.4771], ["Si", 0.3333, 0.3333, 0.4771], ["Si", 0.5, 0.6667, 0.4771], ["Si", 0.5, 0.1667, 0.4771], ["Si", 0.6667, 0.5, 0.4771], ["Si", 0.8333, 0.8333, 0.4771], ["Si", 0.6667, 1.0, 0.4771], ["Si", 0.8333, 0.3333, 0.4771], ["Si", 0.0, 0.6667, 0.4771], ["Si", 0.0, 0.1667, 0.4771], ["C", 0.1667, 0.6667, 0.4637], ["C", 0.3333, 0.0, 0.4637], ["C", 0.1667, 0.1667, 0.4637], ["C", 0.3333, 0.5, 0.4637], ["C", 0.5, 0.8333, 0.4637], ["C", 0.5, 0.3333, 0.4637], ["C", 0.6667, 0.6667, 0.4637], ["C", 0.8333, 0.0, 0.4637], ["C", 0.6667, 0.1667, 0.4637], ["C", 0.8333, 0.5, 0.4637], ["C", 0.0, 0.8333, 0.4637], ["C", 0.0, 0.3333, 0.4637], ["Si", 0.1667, 0.6667, 0.4234], ["Si", 0.3333, 0.0, 0.4234], ["Si", 0.1667, 0.1667, 0.4234], ["Si", 0.3333, 0.5, 0.4234], ["Si", 0.5, 0.8333, 0.4234], ["Si", 0.5, 0.3333, 0.4234], ["Si", 0.6667, 0.6667, 0.4234], ["Si", 0.8333, 0.0, 0.4234], ["Si", 0.6667, 0.1667, 0.4234], ["Si", 0.8333, 0.5, 0.4234], ["Si", 0.0, 0.8333, 0.4234], ["Si", 0.0, 0.3333, 0.4234], ["C", 1.0, 0.5, 0.4101], ["C", 0.1667, 0.8333, 0.4101], ["C", 0.0, 0.0, 0.4101], ["C", 0.1667, 0.3333, 0.4101], ["C", 0.3333, 0.6667, 0.4101], ["C", 0.3333, 0.1667, 0.4101], ["C", 0.5, 0.5, 0.4101], ["C", 0.6667, 0.8333, 0.4101], ["C", 0.5, 1.0, 0.4101], ["C", 0.6667, 0.3333, 0.4101], ["C", 0.8333, 0.6667, 0.4101], ["C", 0.8333, 0.1667, 0.4101], ["Si", 1.0, 0.5, 0.3697], ["Si", 0.1667, 0.8333, 0.3697], ["Si", 0.0, 0.0, 0.3697], ["Si", 0.1667, 0.3333, 0.3697], ["Si", 0.3333, 0.6667, 0.3697], ["Si", 0.3333, 0.1667, 0.3697], ["Si", 0.5, 0.5, 0.3697], ["Si", 0.6667, 0.8333, 0.3697], ["Si", 0.5, 1.0, 0.3697], ["Si", 0.6667, 0.3333, 0.3697], ["Si", 0.8333, 0.6667, 0.3697], ["Si", 0.8333, 0.1667, 0.3697], ["C", 0.1667, 0.6667, 0.3562], ["C", 0.3333, 0.0, 0.3562], ["C", 0.1667, 0.1667, 0.3562], ["C", 0.3333, 0.5, 0.3562], ["C", 0.5, 0.8333, 0.3562], ["C", 0.5, 0.3333, 0.3562], ["C", 0.6667, 0.6667, 0.3562], ["C", 0.8333, 0.0, 0.3562], ["C", 0.6667, 0.1667, 0.3562], ["C", 0.8333, 0.5, 0.3562], ["C", 0.0, 0.8333, 0.3562], ["C", 0.0, 0.3333, 0.3562], ["H", 0.1667, 0.6667, 0.3334], ["H", 0.3333, 0.0, 0.3334], ["H", 0.1667, 0.1667, 0.3334], ["H", 0.3333, 0.5, 0.3334], ["H", 0.5, 0.8333, 0.3334], ["H", 0.5, 0.3333, 0.3334], ["H", 0.6667, 0.6667, 0.3334], ["H", 0.8333, 0.0, 0.3334], ["H", 0.6667, 0.1667, 0.3334], ["H", 0.8333, 0.5, 0.3334], ["H", 0.0, 0.8333, 0.3334], ["H", 0.0, 0.3333, 0.3334], ["Si", 0.993, 0.504, 0.999], ["Si", 0.1692, 0.8327, 0.9989], ["Si", 0.9937, 0.9922, 0.9979], ["Si", 0.1664, 0.3385, 0.9982], ["Si", 0.3276, 0.6651, 0.0008], ["Si", 0.3298, 0.1653, 0.998], ["Si", 0.5002, 0.5071, 0.9989], ["Si", 0.6616, 0.8283, 0.9997], ["Si", 0.5039, 0.0044, 0.0006], ["Si", 0.6638, 0.328, 0.0011], ["Si", 0.8309, 0.6627, 0.0022], ["Si", 0.8345, 0.1663, 0.9994], ["C", 0.1614, 0.6652, 0.0138], ["C", 0.3339, 0.0016, 0.0127], ["C", 0.1619, 0.1653, 0.011], ["C", 0.3322, 0.4997, 0.0137], ["C", 0.4979, 0.8339, 0.0133], ["C", 0.4969, 0.3345, 0.0116], ["C", 0.6664, 0.6669, 0.0143], ["C", 0.8307, 0.997, 0.0123], ["C", 0.6695, 0.1661, 0.0147], ["C", 0.828, 0.4955, 0.0148], ["C", 0.0012, 0.8322, 0.013], ["C", 0.9989, 0.3369, 0.0119], ["Si", 0.1653, 0.6662, 0.0536], ["Si", 0.3332, 0.0003, 0.0532], ["Si", 0.1657, 0.1663, 0.0525], ["Si", 0.333, 0.4995, 0.0535], ["Si", 0.4998, 0.8336, 0.0535], ["Si", 0.499, 0.3338, 0.0529], ["Si", 0.6663, 0.6666, 0.054], ["Si", 0.8329, 0.9993, 0.0531], ["Si", 0.6677, 0.1665, 0.0542], ["Si", 0.8326, 0.4988, 0.0542], ["Si", 0.0008, 0.8337, 0.0534], ["Si", 0.0, 0.3345, 0.0529], ["C", 0.1667, 0.5, 0.067], ["C", 0.3333, 0.8333, 0.067], ["C", 0.1667, 1.0, 0.067], ["C", 0.3333, 0.3333, 0.067], ["C", 0.5, 0.6667, 0.067], ["C", 0.5, 0.1667, 0.067], ["C", 0.6667, 0.5, 0.067], ["C", 0.8333, 0.8333, 0.067], ["C", 0.6667, 1.0, 0.067], ["C", 0.8333, 0.3333, 0.067], ["C", 0.0, 0.6667, 0.067], ["C", 0.0, 0.1667, 0.067], ["Si", 0.1667, 0.5, 0.1074], ["Si", 0.3333, 0.8333, 0.1074], ["Si", 0.1667, 1.0, 0.1074], ["Si", 0.3333, 0.3333, 0.1074], ["Si", 0.5, 0.6667, 0.1074], ["Si", 0.5, 0.1667, 0.1074], ["Si", 0.6667, 0.5, 0.1074], ["Si", 0.8333, 0.8333, 0.1074], ["Si", 0.6667, 1.0, 0.1074], ["Si", 0.8333, 0.3333, 0.1074], ["Si", 0.0, 0.6667, 0.1074], ["Si", 0.0, 0.1667, 0.1074], ["C", 0.1667, 0.6667, 0.1209], ["C", 0.3333, 0.0, 0.1209], ["C", 0.1667, 0.1667, 0.1209], ["C", 0.3333, 0.5, 0.1209], ["C", 0.5, 0.8333, 0.1209], ["C", 0.5, 0.3333, 0.1209], ["C", 0.6667, 0.6667, 0.1209], ["C", 0.8333, 0.0, 0.1209], ["C", 0.6667, 0.1667, 0.1209], ["C", 0.8333, 0.5, 0.1209], ["C", 0.0, 0.8333, 0.1209], ["C", 0.0, 0.3333, 0.1209], ["Si", 0.1667, 0.6667, 0.1611], ["Si", 0.3333, 0.0, 0.1611], ["Si", 0.1667, 0.1667, 0.1611], ["Si", 0.3333, 0.5, 0.1611], ["Si", 0.5, 0.8333, 0.1611], ["Si", 0.5, 0.3333, 0.1611], ["Si", 0.6667, 0.6667, 0.1611], ["Si", 0.8333, 0.0, 0.1611], ["Si", 0.6667, 0.1667, 0.1611], ["Si", 0.8333, 0.5, 0.1611], ["Si", 0.0, 0.8333, 0.1611], ["Si", 0.0, 0.3333, 0.1611], ["C", 1.0, 0.5, 0.1744], ["C", 0.1667, 0.8333, 0.1744], ["C", 0.0, 0.0, 0.1744], ["C", 0.1667, 0.3333, 0.1744], ["C", 0.3333, 0.6667, 0.1744], ["C", 0.3333, 0.1667, 0.1744], ["C", 0.5, 0.5, 0.1744], ["C", 0.6667, 0.8333, 0.1744], ["C", 0.5, 1.0, 0.1744], ["C", 0.6667, 0.3333, 0.1744], ["C", 0.8333, 0.6667, 0.1744], ["C", 0.8333, 0.1667, 0.1744], ["Si", 1.0, 0.5, 0.2148], ["Si", 0.1667, 0.8333, 0.2148], ["Si", 0.0, 0.0, 0.2148], ["Si", 0.1667, 0.3333, 0.2148], ["Si", 0.3333, 0.6667, 0.2148], ["Si", 0.3333, 0.1667, 0.2148], ["Si", 0.5, 0.5, 0.2148], ["Si", 0.6667, 0.8333, 0.2148], ["Si", 0.5, 1.0, 0.2148], ["Si", 0.6667, 0.3333, 0.2148], ["Si", 0.8333, 0.6667, 0.2148], ["Si", 0.8333, 0.1667, 0.2148], ["C", 0.1667, 0.6667, 0.2283], ["C", 0.3333, 0.0, 0.2283], ["C", 0.1667, 0.1667, 0.2283], ["C", 0.3333, 0.5, 0.2283], ["C", 0.5, 0.8333, 0.2283], ["C", 0.5, 0.3333, 0.2283], ["C", 0.6667, 0.6667, 0.2283], ["C", 0.8333, 0.0, 0.2283], ["C", 0.6667, 0.1667, 0.2283], ["C", 0.8333, 0.5, 0.2283], ["C", 0.0, 0.8333, 0.2283], ["C", 0.0, 0.3333, 0.2283], ["H", 0.1667, 0.6667, 0.2511], ["H", 0.3333, 0.0, 0.2511], ["H", 0.1667, 0.1667, 0.2511], ["H", 0.3333, 0.5, 0.2511], ["H", 0.5, 0.8333, 0.2511], ["H", 0.5, 0.3333, 0.2511], ["H", 0.6667, 0.6667, 0.2511], ["H", 0.8333, 0.0, 0.2511], ["H", 0.6667, 0.1667, 0.2511], ["H", 0.8333, 0.5, 0.2511], ["H", 0.0, 0.8333, 0.2511], ["H", 0.0, 0.3333, 0.2511], ["O", 0.6702, 0.5924, 0.9029], ["O", 0.8273, 0.1832, 0.703], ["O", 0.6254, 0.3595, 0.7674], ["O", 0.1109, 0.9057, 0.7406], ["B", 0.5161, 0.6787, 0.6817], ["O", 0.7066, 0.8786, 0.621], ["B", 0.7067, 0.4001, 0.743], ["O", 0.5968, 0.6161, 0.6906], ["O", 0.0101, 0.2345, 0.7697], ["O", 0.5052, 0.541, 0.9646], ["B", 0.896, 0.5834, 0.9517], ["O", 0.7541, 0.0119, 0.7893], ["Si", 0.9887, 0.6598, 0.6324], ["O", 0.8489, 0.6634, 0.6186], ["Si", 0.9234, 0.0735, 0.7844], ["O", 0.8299, 0.6428, 0.9679], ["O", 0.3255, 0.6873, 0.6188], ["O", 0.8605, 0.8127, 0.9218], ["B", 0.1265, 0.3956, 0.9388], ["B", 0.369, 0.8958, 0.7872], ["O", 0.4533, 0.1826, 0.8476], ["O", 0.2971, 0.7763, 0.9259], ["O", 0.2001, 0.3589, 0.6183], ["O", 0.7193, 0.439, 0.6723], ["O", 0.1776, 0.8306, 0.9646], ["O", 0.5985, 0.6027, 0.8062], ["O", 0.9388, 0.2905, 0.853], ["O", 0.4249, 0.4684, 0.885], ["B", 0.3456, 0.1251, 0.9362], ["O", 0.6966, 0.2341, 0.8401], ["B", 0.1578, 0.4024, 0.7051], ["O", 0.9993, 0.29, 0.9264], ["B", 0.5968, 0.1767, 0.632], ["O", 0.1364, 0.3962, 0.8204], ["O", 0.657, 0.1637, 0.7802], ["B", 0.5396, 0.582, 0.8322], ["O", 0.7341, 0.3017, 0.7301], ["O", 0.2033, 0.5328, 0.6926], ["O", 0.8818, 0.0655, 0.6663], ["O", 0.835, 0.1632, 0.9646], ["O", 0.5031, 0.9187, 0.7949], ["B", 0.1089, 0.0439, 0.8196], ["O", 0.3306, 0.8761, 0.7593], ["O", 0.8082, 0.6006, 0.8231], ["O", 0.5265, 0.0359, 0.966], ["O", 0.0056, 0.0824, 0.8143], ["O", 0.5991, 0.1848, 0.6608], ["B", 0.8628, 0.5022, 0.6784], ["O", 0.6274, 0.2981, 0.8831], ["B", 0.3868, 0.1652, 0.8222], ["B", 0.9228, 0.5767, 0.8197], ["B", 0.2286, 0.6726, 0.6918], ["O", 0.5285, 0.042, 0.6191], ["O", 0.2938, 0.3987, 0.7845], ["B", 0.8441, 0.3226, 0.8394], ["O", 0.1313, 0.8056, 0.6199], ["O", 0.6123, 0.6381, 0.8564], ["B", 0.6079, 0.3013, 0.6762], ["O", 0.624, 0.1731, 0.924], ["B", 0.3294, 0.3882, 0.6309], ["O", 0.0725, 0.2764, 0.6897], ["B", 0.3534, 0.6999, 0.6474], ["B", 0.7379, 0.6261, 0.8018], ["B", 0.6051, 0.6952, 0.7151], ["B", 0.3246, 0.4355, 0.8653], ["B", 0.3193, 0.6598, 0.9362], ["O", 0.749, 0.535, 0.7323], ["O", 0.3596, 0.0304, 0.7139], ["B", 0.8035, 0.6695, 0.9165], ["O", 0.9017, 0.4415, 0.8225], ["B", 0.0818, 0.3495, 0.8475], ["O", 0.643, 0.8017, 0.9651], ["B", 0.8974, 0.9333, 0.938], ["B", 0.2558, 0.8604, 0.9389], ["B", 0.5932, 0.237, 0.8571], ["B", 0.3083, 0.1796, 0.6481], ["B", 0.5332, 0.6733, 0.9521], ["O", 0.6551, 0.3054, 0.6171], ["O", 0.2939, 0.084, 0.6689], ["O", 0.1667, 0.3511, 0.9639], ["O", 0.953, 0.9704, 0.7626], ["B", 0.9295, 0.1776, 0.6861], ["O", 0.9704, 0.5214, 0.9642], ["O", 0.1804, 0.3607, 0.8679], ["O", 0.3191, 0.1491, 0.6198], ["O", 0.4621, 0.4738, 0.6183], ["Si", 0.8528, 0.0272, 0.6329], ["O", 0.2794, 0.8959, 0.8081], ["B", 0.3807, 0.1245, 0.6927], ["O", 0.5235, 0.759, 0.7061], ["O", 0.1965, 0.739, 0.7132], ["Si", 0.2482, 0.8865, 0.7312], ["O", 0.3213, 0.3103, 0.6547], ["O", 0.9954, 0.5212, 0.6184], ["O", 0.0608, 0.6791, 0.8127], ["O", 0.4971, 0.2657, 0.6945], ["O", 0.9634, 0.6318, 0.6661], ["O", 0.9748, 0.9647, 0.9635], ["O", 0.2831, 0.742, 0.666], ["O", 0.4409, 0.2363, 0.9182], ["B", 0.6364, 0.0317, 0.7885], ["Si", 0.1766, 0.2972, 0.7594], ["B", 0.7391, 0.6359, 0.7491], ["O", 0.3808, 0.4836, 0.8342], ["B", 0.5722, 0.5714, 0.8832], ["O", 0.6743, 0.711, 0.7398], ["O", 0.3187, 0.6627, 0.9675], ["O", 0.4649, 0.6818, 0.9287], ["O", 0.2855, 0.9894, 0.9256], ["O", 0.8733, 0.0366, 0.9265], ["B", 0.9045, 0.1645, 0.9394], ["B", 0.8268, 0.307, 0.7099], ["B", 0.5618, 0.2368, 0.9086], ["O", 0.6594, 0.301, 0.9665], ["O", 0.205, 0.5213, 0.9256], ["O", 0.4525, 0.1848, 0.7965], ["O", 0.7986, 0.662, 0.7757], ["O", 0.8739, 0.5924, 0.9232], ["O", 0.4536, 0.6636, 0.6562], ["O", 0.3252, 0.161, 0.9633], ["B", 0.2669, 0.4228, 0.8113], ["O", 0.9878, 0.0156, 0.6187], ["O", 0.2097, 0.3982, 0.7317], ["B", 0.6082, 0.1687, 0.953], ["O", 0.8417, 0.1606, 0.6178], ["B", 0.0874, 0.0109, 0.7516], ["O", 0.9142, 0.4328, 0.6951], ["B", 0.1345, 0.8259, 0.8137], ["B", 0.5799, 0.2333, 0.7823], ["O", 0.2493, 0.1501, 0.8226], ["O", 0.0636, 0.8993, 0.8198], ["O", 0.1952, 0.1566, 0.7518]]}, "structure_after_r2scan": {"lattice_angstrom": [[9.228, 5.328, 0.0], [-9.228, 5.328, 0.0], [0.0, 0.0, 46.883]], "sites_fractional": [["Si", 0.9996, 0.5008, 0.584], ["Si", 0.1623, 0.8287, 0.5857], ["Si", 0.001, 0.0021, 0.5834], ["Si", 0.1716, 0.3381, 0.5837], ["Si", 0.335, 0.6696, 0.5849], ["Si", 0.3311, 0.1635, 0.5847], ["Si", 0.4949, 0.497, 0.5842], ["Si", 0.6738, 0.8402, 0.5859], ["Si", 0.5053, 0.0059, 0.5845], ["Si", 0.666, 0.3297, 0.5831], ["Si", 0.8333, 0.6654, 0.5845], ["Si", 0.8361, 0.167, 0.5833], ["C", 0.1679, 0.6671, 0.5712], ["C", 0.3321, 0.9969, 0.5725], ["C", 0.1683, 0.1685, 0.571], ["C", 0.3347, 0.5045, 0.5702], ["C", 0.5038, 0.8367, 0.5728], ["C", 0.4987, 0.3316, 0.5713], ["C", 0.6655, 0.6669, 0.5734], ["C", 0.8353, 0.0011, 0.5697], ["C", 0.6702, 0.1672, 0.5698], ["C", 0.8317, 0.4986, 0.5707], ["C", 0.9999, 0.834, 0.5712], ["C", 0.0025, 0.3354, 0.5718], ["Si", 0.167, 0.6669, 0.531], ["Si", 0.3326, 0.9987, 0.5313], ["Si", 0.167, 0.1669, 0.5307], ["Si", 0.3334, 0.501, 0.5305], ["Si", 0.501, 0.8341, 0.5314], ["Si", 0.4994, 0.3328, 0.5309], ["Si", 0.6663, 0.6669, 0.5315], ["Si", 0.8332, 0.9998, 0.5303], ["Si", 0.6674, 0.1664, 0.5302], ["Si", 0.8329, 0.4996, 0.5306], ["Si", 0.0002, 0.8335, 0.5309], ["Si", 0.0006, 0.3339, 0.5309], ["C", 0.1667, 0.5, 0.5175], ["C", 0.3333, 0.8333, 0.5175], ["C", 0.1667, 1.0, 0.5175], ["C", 0.3333, 0.3333, 0.5175], ["C", 0.5, 0.6667, 0.5175], ["C", 0.5, 0.1667, 0.5175], ["C", 0.6667, 0.5, 0.5175], ["C", 0.8333, 0.8333, 0.5175], ["C", 0.6667, 1.0, 0.5175], ["C", 0.8333, 0.3333, 0.5175], ["C", 0.0, 0.6667, 0.5175], ["C", 0.0, 0.1667, 0.5175], ["Si", 0.1667, 0.5, 0.4771], ["Si", 0.3333, 0.8333, 0.4771], ["Si", 0.1667, 1.0, 0.4771], ["Si", 0.3333, 0.3333, 0.4771], ["Si", 0.5, 0.6667, 0.4771], ["Si", 0.5, 0.1667, 0.4771], ["Si", 0.6667, 0.5, 0.4771], ["Si", 0.8333, 0.8333, 0.4771], ["Si", 0.6667, 1.0, 0.4771], ["Si", 0.8333, 0.3333, 0.4771], ["Si", 0.0, 0.6667, 0.4771], ["Si", 0.0, 0.1667, 0.4771], ["C", 0.1667, 0.6667, 0.4637], ["C", 0.3333, 0.0, 0.4637], ["C", 0.1667, 0.1667, 0.4637], ["C", 0.3333, 0.5, 0.4637], ["C", 0.5, 0.8333, 0.4637], ["C", 0.5, 0.3333, 0.4637], ["C", 0.6667, 0.6667, 0.4637], ["C", 0.8333, 0.0, 0.4637], ["C", 0.6667, 0.1667, 0.4637], ["C", 0.8333, 0.5, 0.4637], ["C", 0.0, 0.8333, 0.4637], ["C", 0.0, 0.3333, 0.4637], ["Si", 0.1667, 0.6667, 0.4234], ["Si", 0.3333, 0.0, 0.4234], ["Si", 0.1667, 0.1667, 0.4234], ["Si", 0.3333, 0.5, 0.4234], ["Si", 0.5, 0.8333, 0.4234], ["Si", 0.5, 0.3333, 0.4234], ["Si", 0.6667, 0.6667, 0.4234], ["Si", 0.8333, 0.0, 0.4234], ["Si", 0.6667, 0.1667, 0.4234], ["Si", 0.8333, 0.5, 0.4234], ["Si", 0.0, 0.8333, 0.4234], ["Si", 0.0, 0.3333, 0.4234], ["C", 1.0, 0.5, 0.4101], ["C", 0.1667, 0.8333, 0.4101], ["C", 0.0, 0.0, 0.4101], ["C", 0.1667, 0.3333, 0.4101], ["C", 0.3333, 0.6667, 0.4101], ["C", 0.3333, 0.1667, 0.4101], ["C", 0.5, 0.5, 0.4101], ["C", 0.6667, 0.8333, 0.4101], ["C", 0.5, 1.0, 0.4101], ["C", 0.6667, 0.3333, 0.4101], ["C", 0.8333, 0.6667, 0.4101], ["C", 0.8333, 0.1667, 0.4101], ["Si", 1.0, 0.5, 0.3697], ["Si", 0.1667, 0.8333, 0.3697], ["Si", 0.0, 0.0, 0.3697], ["Si", 0.1667, 0.3333, 0.3697], ["Si", 0.3333, 0.6667, 0.3697], ["Si", 0.3333, 0.1667, 0.3697], ["Si", 0.5, 0.5, 0.3697], ["Si", 0.6667, 0.8333, 0.3697], ["Si", 0.5, 1.0, 0.3697], ["Si", 0.6667, 0.3333, 0.3697], ["Si", 0.8333, 0.6667, 0.3697], ["Si", 0.8333, 0.1667, 0.3697], ["C", 0.1667, 0.6667, 0.3562], ["C", 0.3333, 0.0, 0.3562], ["C", 0.1667, 0.1667, 0.3562], ["C", 0.3333, 0.5, 0.3562], ["C", 0.5, 0.8333, 0.3562], ["C", 0.5, 0.3333, 0.3562], ["C", 0.6667, 0.6667, 0.3562], ["C", 0.8333, 0.0, 0.3562], ["C", 0.6667, 0.1667, 0.3562], ["C", 0.8333, 0.5, 0.3562], ["C", 0.0, 0.8333, 0.3562], ["C", 0.0, 0.3333, 0.3562], ["H", 0.1667, 0.6667, 0.3334], ["H", 0.3333, 0.0, 0.3334], ["H", 0.1667, 0.1667, 0.3334], ["H", 0.3333, 0.5, 0.3334], ["H", 0.5, 0.8333, 0.3334], ["H", 0.5, 0.3333, 0.3334], ["H", 0.6667, 0.6667, 0.3334], ["H", 0.8333, 0.0, 0.3334], ["H", 0.6667, 0.1667, 0.3334], ["H", 0.8333, 0.5, 0.3334], ["H", 0.0, 0.8333, 0.3334], ["H", 0.0, 0.3333, 0.3334], ["Si", 0.9943, 0.5034, 0.9999], ["Si", 0.1691, 0.8323, 0.9996], ["Si", 0.9944, 0.9927, 0.9986], ["Si", 0.1663, 0.3378, 0.9987], ["Si", 0.3277, 0.6647, 0.0011], ["Si", 0.3298, 0.1649, 0.9986], ["Si", 0.5002, 0.5065, 0.9993], ["Si", 0.6627, 0.8283, 0.0001], ["Si", 0.5037, 0.0038, 0.001], ["Si", 0.6641, 0.328, 0.0015], ["Si", 0.8312, 0.6622, 0.0023], ["Si", 0.8342, 0.1658, 0.0], ["C", 0.1624, 0.6654, 0.0141], ["C", 0.3341, 0.0013, 0.0129], ["C", 0.1625, 0.1653, 0.0112], ["C", 0.3321, 0.4993, 0.0138], ["C", 0.4983, 0.8335, 0.0132], ["C", 0.4971, 0.3341, 0.0116], ["C", 0.6672, 0.6665, 0.0144], ["C", 0.8311, 0.9972, 0.0125], ["C", 0.6694, 0.1658, 0.0148], ["C", 0.8282, 0.4952, 0.0148], ["C", 0.0011, 0.8319, 0.0131], ["C", 0.999, 0.336, 0.0122], ["Si", 0.1654, 0.6662, 0.0538], ["Si", 0.3333, 0.0001, 0.0534], ["Si", 0.1658, 0.1663, 0.0526], ["Si", 0.333, 0.4994, 0.0536], ["Si", 0.4998, 0.8336, 0.0535], ["Si", 0.4991, 0.3338, 0.053], ["Si", 0.6665, 0.6665, 0.054], ["Si", 0.8327, 0.9991, 0.0532], ["Si", 0.6676, 0.1664, 0.0542], ["Si", 0.8324, 0.4986, 0.0543], ["Si", 0.0006, 0.8334, 0.0534], ["Si", 1.0, 0.3344, 0.0531], ["C", 0.1667, 0.5, 0.067], ["C", 0.3333, 0.8333, 0.067], ["C", 0.1667, 1.0, 0.067], ["C", 0.3333, 0.3333, 0.067], ["C", 0.5, 0.6667, 0.067], ["C", 0.5, 0.1667, 0.067], ["C", 0.6667, 0.5, 0.067], ["C", 0.8333, 0.8333, 0.067], ["C", 0.6667, 1.0, 0.067], ["C", 0.8333, 0.3333, 0.067], ["C", 0.0, 0.6667, 0.067], ["C", 0.0, 0.1667, 0.067], ["Si", 0.1667, 0.5, 0.1074], ["Si", 0.3333, 0.8333, 0.1074], ["Si", 0.1667, 1.0, 0.1074], ["Si", 0.3333, 0.3333, 0.1074], ["Si", 0.5, 0.6667, 0.1074], ["Si", 0.5, 0.1667, 0.1074], ["Si", 0.6667, 0.5, 0.1074], ["Si", 0.8333, 0.8333, 0.1074], ["Si", 0.6667, 1.0, 0.1074], ["Si", 0.8333, 0.3333, 0.1074], ["Si", 0.0, 0.6667, 0.1074], ["Si", 0.0, 0.1667, 0.1074], ["C", 0.1667, 0.6667, 0.1209], ["C", 0.3333, 0.0, 0.1209], ["C", 0.1667, 0.1667, 0.1209], ["C", 0.3333, 0.5, 0.1209], ["C", 0.5, 0.8333, 0.1209], ["C", 0.5, 0.3333, 0.1209], ["C", 0.6667, 0.6667, 0.1209], ["C", 0.8333, 0.0, 0.1209], ["C", 0.6667, 0.1667, 0.1209], ["C", 0.8333, 0.5, 0.1209], ["C", 0.0, 0.8333, 0.1209], ["C", 0.0, 0.3333, 0.1209], ["Si", 0.1667, 0.6667, 0.1611], ["Si", 0.3333, 0.0, 0.1611], ["Si", 0.1667, 0.1667, 0.1611], ["Si", 0.3333, 0.5, 0.1611], ["Si", 0.5, 0.8333, 0.1611], ["Si", 0.5, 0.3333, 0.1611], ["Si", 0.6667, 0.6667, 0.1611], ["Si", 0.8333, 0.0, 0.1611], ["Si", 0.6667, 0.1667, 0.1611], ["Si", 0.8333, 0.5, 0.1611], ["Si", 0.0, 0.8333, 0.1611], ["Si", 0.0, 0.3333, 0.1611], ["C", 1.0, 0.5, 0.1744], ["C", 0.1667, 0.8333, 0.1744], ["C", 0.0, 0.0, 0.1744], ["C", 0.1667, 0.3333, 0.1744], ["C", 0.3333, 0.6667, 0.1744], ["C", 0.3333, 0.1667, 0.1744], ["C", 0.5, 0.5, 0.1744], ["C", 0.6667, 0.8333, 0.1744], ["C", 0.5, 1.0, 0.1744], ["C", 0.6667, 0.3333, 0.1744], ["C", 0.8333, 0.6667, 0.1744], ["C", 0.8333, 0.1667, 0.1744], ["Si", 1.0, 0.5, 0.2148], ["Si", 0.1667, 0.8333, 0.2148], ["Si", 0.0, 0.0, 0.2148], ["Si", 0.1667, 0.3333, 0.2148], ["Si", 0.3333, 0.6667, 0.2148], ["Si", 0.3333, 0.1667, 0.2148], ["Si", 0.5, 0.5, 0.2148], ["Si", 0.6667, 0.8333, 0.2148], ["Si", 0.5, 1.0, 0.2148], ["Si", 0.6667, 0.3333, 0.2148], ["Si", 0.8333, 0.6667, 0.2148], ["Si", 0.8333, 0.1667, 0.2148], ["C", 0.1667, 0.6667, 0.2283], ["C", 0.3333, 0.0, 0.2283], ["C", 0.1667, 0.1667, 0.2283], ["C", 0.3333, 0.5, 0.2283], ["C", 0.5, 0.8333, 0.2283], ["C", 0.5, 0.3333, 0.2283], ["C", 0.6667, 0.6667, 0.2283], ["C", 0.8333, 0.0, 0.2283], ["C", 0.6667, 0.1667, 0.2283], ["C", 0.8333, 0.5, 0.2283], ["C", 0.0, 0.8333, 0.2283], ["C", 0.0, 0.3333, 0.2283], ["H", 0.1667, 0.6667, 0.2511], ["H", 0.3333, 0.0, 0.2511], ["H", 0.1667, 0.1667, 0.2511], ["H", 0.3333, 0.5, 0.2511], ["H", 0.5, 0.8333, 0.2511], ["H", 0.5, 0.3333, 0.2511], ["H", 0.6667, 0.6667, 0.2511], ["H", 0.8333, 0.0, 0.2511], ["H", 0.6667, 0.1667, 0.2511], ["H", 0.8333, 0.5, 0.2511], ["H", 0.0, 0.8333, 0.2511], ["H", 0.0, 0.3333, 0.2511], ["O", 0.6768, 0.5971, 0.9065], ["O", 0.8336, 0.1713, 0.7015], ["O", 0.6272, 0.3047, 0.7716], ["O", 0.1348, 0.8734, 0.7414], ["B", 0.5517, 0.695, 0.6814], ["O", 0.7087, 0.8736, 0.6207], ["B", 0.6969, 0.3556, 0.746], ["O", 0.6739, 0.6834, 0.6879], ["O", 0.0166, 0.187, 0.7719], ["O", 0.5061, 0.5422, 0.965], ["B", 0.9029, 0.5846, 0.9523], ["O", 0.7678, 0.9573, 0.7909], ["Si", 0.9873, 0.653, 0.6328], ["O", 0.849, 0.6595, 0.6192], ["Si", 0.9361, 0.022, 0.7847], ["O", 0.8322, 0.6413, 0.9678], ["O", 0.3348, 0.6756, 0.6197], ["O", 0.8735, 0.8188, 0.922], ["B", 0.1264, 0.3939, 0.9392], ["B", 0.3885, 0.8496, 0.7826], ["O", 0.4902, 0.2219, 0.8445], ["O", 0.2947, 0.7737, 0.9262], ["O", 0.1978, 0.3512, 0.6186], ["O", 0.7157, 0.4285, 0.6748], ["O", 0.177, 0.8293, 0.965], ["O", 0.5827, 0.5147, 0.8084], ["O", 0.9377, 0.227, 0.8599], ["O", 0.4304, 0.4578, 0.8899], ["B", 0.3453, 0.123, 0.937], ["O", 0.7139, 0.2184, 0.8479], ["B", 0.1661, 0.3646, 0.7086], ["O", 0.9967, 0.2914, 0.9271], ["B", 0.5979, 0.1719, 0.6319], ["O", 0.1284, 0.3223, 0.8262], ["O", 0.6808, 0.1185, 0.7826], ["B", 0.5341, 0.5093, 0.8348], ["O", 0.7365, 0.2716, 0.7313], ["O", 0.206, 0.4917, 0.6953], ["O", 0.8863, 0.0501, 0.666], ["O", 0.8321, 0.1618, 0.9649], ["O", 0.5175, 0.8684, 0.793], ["B", 0.1263, 0.9829, 0.8175], ["O", 0.3813, 0.8801, 0.7547], ["O", 0.7896, 0.5044, 0.8221], ["O", 0.5265, 0.0362, 0.9661], ["O", 0.0233, 0.0224, 0.8131], ["O", 0.6011, 0.1772, 0.6609], ["B", 0.8614, 0.4911, 0.679], ["O", 0.6331, 0.3145, 0.8848], ["B", 0.4074, 0.1366, 0.8227], ["B", 0.9236, 0.5181, 0.8251], ["B", 0.2349, 0.632, 0.6937], ["O", 0.5279, 0.0375, 0.6192], ["O", 0.2915, 0.3479, 0.7892], ["B", 0.8611, 0.2926, 0.8518], ["O", 0.1315, 0.7991, 0.6207], ["O", 0.6186, 0.5768, 0.8571], ["B", 0.606, 0.289, 0.677], ["O", 0.6293, 0.1762, 0.9242], ["B", 0.3278, 0.3819, 0.6306], ["O", 0.077, 0.2355, 0.6947], ["B", 0.367, 0.6875, 0.6479], ["B", 0.7243, 0.5482, 0.8027], ["B", 0.6289, 0.6924, 0.7155], ["B", 0.3277, 0.3991, 0.8706], ["B", 0.3196, 0.658, 0.9367], ["O", 0.7192, 0.4853, 0.7359], ["O", 0.3625, 0.9962, 0.7081], ["B", 0.816, 0.6751, 0.918], ["O", 0.9433, 0.4362, 0.8448], ["B", 0.0811, 0.2885, 0.8543], ["O", 0.6464, 0.8023, 0.9654], ["B", 0.9034, 0.9373, 0.9385], ["B", 0.2535, 0.8578, 0.9394], ["B", 0.6154, 0.2525, 0.8589], ["B", 0.3064, 0.1753, 0.6477], ["B", 0.5366, 0.6745, 0.9524], ["O", 0.6552, 0.3019, 0.6177], ["O", 0.2885, 0.0755, 0.668], ["O", 0.1642, 0.3482, 0.9642], ["O", 0.9657, 0.9279, 0.7607], ["B", 0.9353, 0.156, 0.6866], ["O", 0.9742, 0.5212, 0.9649], ["O", 0.1847, 0.3164, 0.8746], ["O", 0.3198, 0.1482, 0.6195], ["O", 0.4607, 0.4703, 0.6187], ["Si", 0.8547, 0.0199, 0.6324], ["O", 0.2736, 0.795, 0.8004], ["B", 0.379, 0.1037, 0.6906], ["O", 0.5113, 0.713, 0.7091], ["O", 0.2111, 0.7023, 0.7156], ["Si", 0.2718, 0.8619, 0.7291], ["O", 0.3208, 0.3057, 0.655], ["O", 0.9937, 0.5149, 0.6188], ["O", 0.0412, 0.605, 0.8088], ["O", 0.4923, 0.2453, 0.6953], ["O", 0.9604, 0.62, 0.6665], ["O", 0.9766, 0.967, 0.964], ["O", 0.2808, 0.6999, 0.6678], ["O", 0.4422, 0.2339, 0.9189], ["B", 0.6535, 0.9809, 0.7888], ["Si", 0.1846, 0.2566, 0.762], ["B", 0.7284, 0.5974, 0.7518], ["O", 0.3758, 0.4268, 0.8388], ["B", 0.5793, 0.5468, 0.886], ["O", 0.6785, 0.6834, 0.7412], ["O", 0.3152, 0.6594, 0.9677], ["O", 0.4662, 0.6838, 0.9294], ["O", 0.2843, 0.9878, 0.926], ["O", 0.8751, 0.0377, 0.927], ["B", 0.9026, 0.1645, 0.9399], ["B", 0.8289, 0.2907, 0.7096], ["B", 0.5665, 0.2413, 0.9098], ["O", 0.6609, 0.3007, 0.9667], ["O", 0.2072, 0.5188, 0.9256], ["O", 0.4643, 0.1069, 0.7995], ["O", 0.7873, 0.6199, 0.7785], ["O", 0.8882, 0.5993, 0.9235], ["O", 0.4896, 0.6841, 0.6561], ["O", 0.3243, 0.1592, 0.9637], ["B", 0.2612, 0.3617, 0.8165], ["O", 0.9908, 0.0118, 0.6184], ["O", 0.2208, 0.3643, 0.7353], ["B", 0.6113, 0.1687, 0.9534], ["O", 0.843, 0.1554, 0.6184], ["B", 0.1041, 0.9744, 0.7514], ["O", 0.9121, 0.4214, 0.6961], ["B", 0.1348, 0.7495, 0.8076], ["B", 0.5924, 0.1757, 0.7847], ["O", 0.2624, 0.0888, 0.8247], ["O", 0.0844, 0.8403, 0.8151], ["O", 0.2094, 0.1203, 0.7537]]}, "definitions": "The barrier for holes is the channel's valence edge less the insulator's, and that for electrons is the insulator's conduction edge less the channel's. By our own rule, the glass's valence edge passes over one filled level for every 20 anions, which in oxides usually puts it 0.2 to 0.7 eV under the highest, and with nitrogen can put it further. Its conduction edge passes over up to as many empty levels that are spread over fewer than ten atoms.", "run_times": ["r²SCAN and HSE06 on the channel's crystal (8 atoms): 8 s on 16 vCPUs (Intel Xeon).", "melt, quench and vibrations of the glass with PET-MAD, 6 runs (130 atoms): 2,673 to 3,858 s each on 4 vCPUs (AMD EPYC).", "r²SCAN relaxation of the glass in the DFT code, 6 runs (130 atoms): 301 to 851 s each on 16 vCPUs (AMD EPYC).", "levels of the glass in the DFT code, once with HSE06 and twice with dielectric-dependent PBE0, 6 runs (130 atoms): 257 to 444 s each on 16 vCPUs (AMD EPYC).", "melt and quench of the insulator on the channel with PET-MAD, 10 runs (300 atoms): 633 to 1,899 s each on 16 vCPUs (AMD EPYC, Intel Xeon).", "r²SCAN relaxation of the stack in the DFT code, 10 runs (396 atoms): 309 to 630 s each on 16 vCPUs (Intel Xeon)."]}